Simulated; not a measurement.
{"formula": "NbO(AsO4)", "space_group": "P4/n", "property": "point defect", "of": {"defect": "Pr on Nb's site"}, "method": {"name": "HSE06 supercell at one k-point, with the atoms held where r²SCAN left them after a search in PBEsol, and corrected for its size, with the 4f electrons of Pr held in the core, as many as Pr³⁺ has", "program": "VASP 6.6.1, with our DFT code for the band gap and the permittivities, and pydefect 0.10.1 for the correction", "known_error": "This sort of defect wasn't checked systematically, but donors' levels deeper than 0.1 eV were 0.3 eV from measured ones on average, and anion vacancies' 0.5 eV; any level at which the 4f shell of Pr gains or loses an electron is missing, and so is any charge that needs one; it binds localised holes less deeply than our study in r²SCAN, by up to 2 eV in the widest gaps."}, "notes": ["Charges from +2 to −2 were calculated, in a supercell of 84 atoms whose images lie 10.1 Å apart. There, at one mean-value k-point, away from Γ, VASP relaxed 20 defect structures with PBEsol, and then, with r²SCAN, the best at each charge that the defect held. A relaxation stops, often at its first step in the second functional, once it is predicted to gain under 4 meV more in the first or 8 meV in the second, and that gain is counted. One that runs out of steps may have up to 50 meV left. The size correction (after Kumagai and Oba) uses a static permittivity of 7.8 to 16.2 by axis.", "The 4f electrons of Pr are held in the core, so any band edge, level or trapping that they would bring is left out.", "This Pr has no valence electron left to give once the defect's charge is −2, so at 0 the further holes are on the host's atoms. Only the nearest neighbours are listed, so longer bonds may be left out.", "In such a compound of Nb, HSE06's gap may be too wide as well as too narrow, and the levels' depths err with it.", "The remaining notes are on the crystal's structure and ground state.", "In a wide-gap oxide of Ti, V, Nb, Ta, Mo or W, the gap in r²SCAN is typically 0 to 15% below the measured edge of absorption, by our tests."], "caution": "Some of these results are doubtful; see the notes after them.", "values": {"host_band_gap_eV": 4.83, "stable_charges": null, "transition_levels": [{"charges": "+1/0", "above_valence_band_eV": null, "below_conduction_band_eV": null}, {"charges": "0/-1", "above_valence_band_eV": null, "below_conduction_band_eV": null}, {"charges": "-1/-2", "above_valence_band_eV": 1.76, "below_conduction_band_eV": 3.08}]}, "structure": {"origin_choice": 2, "cell": {"a": 6.569, "c": 4.083}, "sites": [["Nb", "2c", 0.25, 0.25, 0.2932], ["As", "2a", 0.25, 0.75, 0], ["O", "2c", 0.25, 0.25, 0.7257], ["O", "8g", 0.0464, 0.6974, 0.7675]], "relaxed_in": "r²SCAN", "starting_structure": "a calculated one, made by putting other elements into a structure from the Materials Project or the Crystallography Open Database and relaxing it with the learned potential PET-OMat"}, "ground_state": {"method": "r²SCAN", "program": "our DFT code", "energy_above_hull_meV_per_atom": 0, "magnetic_order": "none"}, "notes_on_the_results": {"notes": ["VASP then ran HSE06 on five of the defect's structures and on the perfect cell, with the atoms held. Those are the states that were stable in r²SCAN or might become so, and the hybrid hasn't tested any other charge. The valence-band top is the perfect cell's highest level, moved by r²SCAN's step from its k-point to the true top, and the gap of 4.8 eV is HSE06's by our DFT code.", "The study in r²SCAN has these doubts. The closed shell at a charge of 0 came out unstable beside a stable open one, from whose structure it wasn't started. So a lower form or spin of it may have been missed, and its energy and levels aren't settled. By this method a hole also traps itself in the perfect crystal, by 0.60 eV, so no more than the rest of its depth binds it to the defect. The hybrid ran only on its structures, so a level beside a charge of 0 isn't settled here either.", "As the Fermi level rises through the gap, the defect's charge seems to go from +1 to 0, then −1, then −2. (+1/0) isn't settled, and came out 1.70 eV above the valence-band top and 3.14 eV below the conduction-band bottom. (0/−1) isn't settled, and came out 1.71 eV above the valence-band top and 3.12 eV below the conduction-band bottom. (−1/−2) lies 1.76 eV above the valence-band top and 3.08 eV below the conduction-band bottom.", "Counting from the valence-band top, the study from r²SCAN's energies, in the same gap, has (+1/−1) unsettled at 1.49 eV; (−1/−2) at 1.97 eV. That study's energy at a charge of −1 isn't plain r²SCAN's, whose self-interaction tends to spread a carrier. The trapped hole's energy is taken from its orbital, as calculated in the same structure without that carrier. Not all of that study's levels are settled.", "At a charge of −2, it has 6 O at 2.28 to 2.57 Å, where Nb had 6 O at 1.77 to 2.32 Å, and one O atom has moved 1.2 Å away from the defect's site. At a charge of −1, with one unpaired electron and 87% of the atoms' spin on two O, it has 6 O at 2.26 to 2.55 Å, where Nb had 6 O at 1.77 to 2.32 Å, and one O atom has moved 1.3 Å away from the defect's site. At a charge of 0, it has 6 O at 2.22 to 2.53 Å, where Nb had 6 O at 1.77 to 2.32 Å, and one O atom has moved 1.9 Å off its site, and two O have formed a bond of 1.47 Å. At a charge of +1, with one unpaired electron and 65% of the atoms' spin on one O, it has 6 O at 2.18 to 2.54 Å, where Nb had 6 O at 1.77 to 2.32 Å, and lies 0.5 Å off the site, and one O atom has moved 2.1 Å off its site, and two O have formed a bond of 1.35 Å.", "At a charge of +1, HSE06 leaves a force of 1.7 eV/Å, net of any in the perfect cell, on an atom, so that state might gain up to some tenths of an eV by relaxing. With self-interaction taken out, the study in r²SCAN traps a hole 1.97 eV from the valence-band top, at a charge of −1. Methods can differ by half an eV or more on such a carrier, even on one structure."]}, "run_times": {"this_property": ["Our DFT code, r²SCAN single point (14 atoms, 48 k-points): 6 s on 4 vCPUs (AMD EPYC).", "Our DFT code, HSE06 single point with band energies (14 atoms, 45 k-points, bands at 2 k-points): 24 s on 16 vCPUs (Intel Xeon).", "Our DFT code, r²SCAN single point with band energies (14 atoms, 128 k-points, bands at 4 k-points): 11 s on 4 vCPUs (Intel Xeon).", "Our DFT code, r²SCAN DFPT Γ-point phonons, permittivity and Born charges with their ground state (14 atoms, 48 k-points, further k-points of its own for the field's response): 87 s on 4 vCPUs (AMD EPYC).", "pydefect, finite-size charge corrections, 31 runs: 2 to 5 s each on 4 vCPUs, summing to 80 s.", "Its runs, timed or not, include those on the perfect crystal, and the semilocal search for the defect's structures."]}}